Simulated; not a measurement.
{"title": "Diffusion of Ir through TiSi, by Ti vacancies", "series": ["Guests in TiSi, on the Ti site", "Ir in silicides, on a metal's site"], "method": "Plane-wave PAW DFT in our DFT code, in a neutral periodic cell of the ideal crystal, of fixed size, at 0 K, with no zero-point energy or spin–orbit coupling. The learned potential PET-MAD-S 1.6 proposed starting structures, and gives none of the values. r²SCAN relaxed them with quicker settings: a 2×2×2 k-mesh, a smearing of 0.2 eV, coarser grids, larger cores for a host's late metals, and plane waves that fade out around 390 eV. r²SCAN's energies are single points at those structures, on a 6×6×5 mesh (interpolated from a coarser one) with that cutoff at 570 eV and a search for lower electronic and magnetic states, and are extrapolated from a smearing of 0.1 eV to none. PBEsol, RPBE and optB86b-vdW gave single points on the coarse mesh, with spin only where r²SCAN has moments and with those structures stretched to each one's own lattice, and take r²SCAN's correction for the mesh.", "search": "The potential found 19 forms and tried 76 paths between them. r²SCAN then made 15 relaxations, screened the saddles that could matter by single points, and made 10 climbing-image elastic bands, from bent starts. No saddle's vibrations were calculated. The search allows one vacancy, within 5.8 Å of the guest, and at most one host atom on a wrong site, so it leaves out clusters of vacancies. This is diffusion through the perfect lattice, while in a real film grain boundaries are often much faster.", "definitions": "The migration barrier is the highest saddle of the lowest path found on which the guest can travel without end, over the defect's lowest form. The pair has to travel as a whole, so the vacancy must also get round the guest, or leave it and come back. A binding energy is positive where the two attract. The activation energies are the highest saddle over the lone guest on its site, with and without the cost of making the vacancy, and hold at low temperature while few guests are paired. But where a vacancy costs less than the binding energy, most guests on these sites are paired in equilibrium, so the one with equilibrium vacancies counts from the pair, and equals the migration barrier. Clusters aren't allowed for. A guest that prefers another sort of site has to pay that difference too. A removed host atom goes to a reservoir at either of two limits. Each is where the host meets that pure element (hexagonal close-packed Ti; diamond-cubic Si) or, if that comes first, where the other element's vacancies cost nothing. Each method has its own limits, which are named as in r²SCAN. These are outer bounds, which ignore antisites, the host's other compounds and any that the guest would form. A relaxation volume is by how much the defect would swell the crystal at a fixed shape (which the bulk modulus also assumes), and directions are on the conventional cell's three axes.", "known_errors": "Against measurements, the main method's activation energies with equilibrium vacancies, taken at a pure element's chemical potential or midway between the two and not at these records' narrower limits, were 51% off on average (2.25 eV, and at worst 101% too high, for Mo in MoSi₂) for 10 cases in TiC, ZrC, NbC, NiAl, MoSi₂, TiSi₂, CoSi₂ and TiN, and 9 were too high. That misses our mark for the values. The other functionals erred alike. The cell's size and the search's limits explain a part. The rest, which wasn't tested, is probably that real samples are off stoichiometry, and diffuse by clusters of defects or along boundaries. So diffusion in a real film may be many decades faster. The barrier wasn't checked apart from the other terms. In tests, a final mesh 1.6 times as dense moved 9 barriers by 0.01 eV on average (0.4% of their size, and 0.03 eV at most), and 21 vacancies' formation energies by 0.03 eV on average (1.4% of their size, and 0.13 eV at most). Cells of twice the size moved 14 barriers by 0.09 eV on average (3.0% of their size, and 0.39 eV at most), and 12 vacancies' formation energies by 0.07 eV on average (2.3% of their size, and 0.29 eV at most). VASP in our DFT code's place moved 7 barriers by 0.01 eV on average (0.3% of their size, and 0.02 eV at most), and 4 vacancies' formation energies by 0.01 eV on average (0.3% of their size, and 0.02 eV at most). The search can miss a lower path or form. Of 53 routes that a test searched again, twice as hard and with other potentials, 4 ended with a saddle or a resting form over 0.1 eV lower, and 2 with one that much higher, by up to 23% of the barrier. Binding energies are less sure in proportion. The denser mesh moved 7 of them by 0.03 eV on average (9% of their size, and 0.06 eV at most), and the larger cells moved 10 by 0.04 eV (10%, and 0.14 eV at most).", "host": {"name": "TiSi", "structure": "FeB type", "space_group": "Pnma (62)", "r²SCAN lattice constants, Å": [6.507, 3.631, 4.99], "r²SCAN bulk modulus, GPa": 155, "supercell": "96 sites, at least 11.91 Å from their images", "formation energy, eV per atom": {"r²SCAN": -0.8, "PBEsol": -0.85, "RPBE": -0.74, "optB86b-vdW": -0.77}, "r²SCAN mean Bader charges, e": {"Ti": 1.26, "Si": -1.26}, "r²SCAN chemical potentials, in eV from the pure elements'": {"Ti-rich": {"Ti": 0.0, "Si": -1.61}, "Si-rich": {"Ti": -1.61, "Si": 0.0}}}, "values": {"migration barrier, eV": {"r²SCAN": 3.32, "PBEsol": 3.31, "RPBE": 3.08, "optB86b-vdW": 3.21}, "vacancy's formation energy, eV": {"against pure Ti": {"r²SCAN": 3.43, "PBEsol": 3.44, "RPBE": 3.09, "optB86b-vdW": 3.26}, "Ti-rich": {"r²SCAN": 3.43, "PBEsol": 3.44, "RPBE": 3.09, "optB86b-vdW": 3.26}, "Si-rich": {"r²SCAN": 1.82, "PBEsol": 1.74, "RPBE": 1.61, "optB86b-vdW": 1.71}}, "activation energy with equilibrium vacancies, eV": {"Ti-rich": {"r²SCAN": 6.15, "PBEsol": 6.22, "RPBE": 5.66, "optB86b-vdW": 5.93}, "Si-rich": {"r²SCAN": 4.54, "PBEsol": 4.51, "RPBE": 4.18, "optB86b-vdW": 4.38}}, "binding energy of the lowest pair, eV": {"r²SCAN": 0.6, "PBEsol": 0.53, "RPBE": 0.51, "optB86b-vdW": 0.54}, "activation energy at a fixed concentration of vacancies, eV": {"r²SCAN": 2.73, "PBEsol": 2.77, "RPBE": 2.57, "optB86b-vdW": 2.67}, "r²SCAN binding energy of a pair 5.02 Å apart, partly with the quicker settings, eV": 0.19, "directions": "That barrier is for travel along [0 1 0] or any equivalent. A vacancy that goes further than 5.8 Å from the guest wasn't tried, and might open more directions at that barrier.", "migration barrier in all three dimensions (an upper bound), eV": {"r²SCAN": 3.77, "PBEsol": 3.79, "RPBE": 3.48, "optB86b-vdW": 3.67}, "agreement": "r²SCAN, PBEsol, RPBE and optB86b-vdW put the migration barrier from 3.08 to 3.32 eV, a spread of 7% of r²SCAN's value."}, "rates": {"about": "Each is log₁₀ of a rate in s⁻¹, as ν exp(−E/kT) with that functional's energy. ν is 5.6 THz, the frequency in a sine-shaped well of the limiting hop's r²SCAN height, length and mass. That leaves out the entropy and the number of equivalent hops, which can add two or more decades, and an error of 0.1 eV is 0.75 decades at 400 °C.", "one pair's passages over the highest saddle": {"100 °C": {"r²SCAN": -32.1, "PBEsol": -31.9, "RPBE": -28.9, "optB86b-vdW": -30.6}, "400 °C": {"r²SCAN": -12.1, "PBEsol": -12.0, "RPBE": -10.3, "optB86b-vdW": -11.3}, "800 °C": {"r²SCAN": -2.9, "PBEsol": -2.8, "RPBE": -1.7, "optB86b-vdW": -2.3}}}, "the lowest form, in r²SCAN": {"form": "The guest is on a site of Ti, 0.09 Å from its centre. Empty site: Ti (3.2 Å from the guest).", "guest's nearest atoms' distances, Å": {"Si": [2.45, 2.5, 2.5, 2.56, 2.58, 2.72, 2.73]}, "guest's Bader charge, e": -1.18, "guest's Bader volume, Å³": 21.6, "guest's moment, μB": 0.0, "relaxation volume, Å³": -5.7, "atoms around the guest (x y z from it, Å)": "Si -0.97 0.00 -2.25; Si 1.78 1.75 0.10; Si -1.44 1.74 1.07; Si 1.73 -1.88 0.11; Si -1.38 -1.87 1.11; Si 2.37 -0.07 -1.34; Si -0.86 -0.06 2.59; Ti 0.96 1.78 -2.49; Ti 0.95 1.74 2.53; Ti 0.92 -1.87 -2.46; Ti -2.33 -1.92 -1.25; Ti 0.95 -1.90 2.53; Ti 3.22 -0.08 1.26"}, "the highest saddle, in r²SCAN": {"on a hop in which": "an atom of Ti moves 3.27 Å", "that atom's nearest atoms' distances, Å": {"Si": [2.31, 2.33, 2.93, 2.99], "Ti": [2.9, 2.97], "Ir": [3.0]}, "guest's nearest atoms' distances, Å": {"Si": [2.44, 2.49, 2.54, 2.55, 2.65, 2.78, 2.79], "Ti": [3.0]}, "guest's Bader charge, e": -1.21, "guest's Bader volume, Å³": 21.5, "guest's moment, μB": 0.0, "relaxation volume, Å³": 0.9, "atoms around the guest (x y z from it, Å)": "Si -0.89 -0.01 -2.27; Si 1.73 1.79 0.06; Si -1.40 1.59 1.39; Si -1.26 -1.93 1.08; Si 1.82 -1.92 0.08; Si 2.44 -0.09 -1.34; Si -0.76 -0.20 2.68; Ti -1.14 2.70 -0.64; Ti 1.02 1.66 2.54; Ti -2.22 -1.96 -1.29; Ti 1.04 1.74 -2.53; Ti 1.01 -1.89 -2.48; Ti 1.06 -1.95 2.50; Ti -3.19 -0.19 1.23"}, "path": {"about": "Energies here are r²SCAN's with the quicker settings, over form A, which is the lowest with the final ones. These hops can be repeated without end, and each round advances the guest by 1.82 Å along [0 1 0] on average.", "forms": {"A": {"energy, eV": 0.0, "form": "The guest is on a site of Ti, 0.09 Å from its centre. Empty site: Ti (3.2 Å from the guest)."}, "B": {"energy, eV": 0.33, "form": "The guest is on a site of Ti, 0.12 Å from its centre. Empty site: Ti (3.5 Å from the guest)."}}, "hops": [{"from": "A", "to": "A", "in which": "the guest moves 3.08 Å", "top, eV": null, "note": "Its top wasn't converged in DFT, but was judged to lie below the highest."}, {"from": "A", "to": "B", "in which": "an atom of Ti moves 3.27 Å", "top, eV": 3.3}, {"from": "B", "to": "B", "in which": "the guest moves 3.37 Å", "top, eV": null, "note": "Its top wasn't converged in DFT, but was judged to lie below the highest."}, {"from": "B", "to": "A", "in which": "an atom of Ti moves 3.27 Å", "top, eV": 3.3}]}, "run_times": ["r²SCAN relaxation of the perfect supercell, in our DFT code (96 atoms): 67 s on 16 vCPUs (AMD EPYC).", "r²SCAN single points at the full cutoff, on the fine mesh with a search for lower electronic states, and on the coarse mesh, in our DFT code, 11 runs (95 to 96 atoms): 30 to 47 s each on one H100.", "single points in PBEsol, RPBE, optB86b-vdW, in our DFT code, 4 runs (95 to 96 atoms): 12 to 54 s each on one H100.", "relaxations of a reference crystal or molecule in each functional, in our DFT code, 8 runs (1 to 8 atoms): 8 to 177 s each on 8 vCPUs (AMD EPYC, AMD EPYC 9755, Intel Xeon Platinum 8259CL).", "a search for forms and paths with the learned potential PET-MAD-S 1.6, which only proposes structures (95 atoms): 804 s on 8 vCPUs (Intel Xeon).", "a stretch of the search for the lowest path, which is many r²SCAN relaxations and elastic bands, in our DFT code (95 atoms): 282 s on one H100.", "a search for single sites' forms with the learned potential PET-MAD-S 1.6, which only proposes structures, 2 runs (95 to 96 atoms): 95 to 288 s each on 4 vCPUs (AMD EPYC, Intel Xeon).", "r²SCAN relaxations of one site, in our DFT code, 2 runs (95 to 96 atoms): 77 to 177 s each on 8 vCPUs (AMD EPYC, AMD EPYC 9755)."]}